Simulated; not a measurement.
{"fragment": "CHC(O)O", "formula": "C2HO2", "face": "Ru(10-15)", "about": "Part of a network of reactions for the thermal atomic layer deposition of Ru on itself. The slab was cut from the crystal at rev-vdW-DF2's lattice (a = 2.711, c = 4.276 Å), and is 7.2 Å thick, with its lowest 50% of atoms held. It has narrow (0001) terraces, between steps of both close-packed sorts. In rev-vdW-DF2's tests of this slab with Cl, CO and an adatom, a finer k-mesh than the energies' moved an energy of adsorption by up to 0.01 eV (0.6%), a wider cell (where the site was the same) by 0.01 eV (0.6%), and more held layers by 0.13 eV (7.0%), where the percentages are of those energies' mean size.", "method": "Plane-wave PAW DFT. rev-vdW-DF2 made the structures and vibrations, from starts that learned potentials proposed, and r²SCAN+rVV10, optB88-vdW and RPBE are single points on those structures. optB88-vdW is close kin to rev-vdW-DF2, so their agreement shows little, and RPBE has no dispersion, so it binds large fragments too weakly. A star marks what is adsorbed. Each fragment is alone in its cell on a clean face, where a film that grows is crowded and rough. Energies are electronic, with no zero-point energy unless they say so. The slab is Ru80, with its lowest 40 atoms held, in a cell of 1.35 nm² by 22.5 Å, with a dipole correction. Its k-mesh is 2×2 shifted for structures and 3×3 for energies, which are extrapolated from a Gaussian smearing of 0.2 eV. Each energy had a search for lower electronic states. rev-vdW-DF2's also tested for a magnet, and the other methods have spin only where it found one. Free molecules and solids were relaxed in rev-vdW-DF2 too, in cells and meshes of their own, and each method has one cutoff for them and the slab. Atoms count as bonded within 1.22 times the sum of their covalent radii plus 0.1 Å, and hollows of different stacking aren't told apart. Wavenumbers are with the slab held still, so by the reduced mass the stretch of a bond to one of its atoms is too low, by up to about half where that atom is much the lighter.", "search": "The learned potential PET-MAD relaxed 112 starts, which were made by docking it at random sites. It then tried 64 changes to the lowest. Another learned potential relaxed 144 more starts. DFT relaxed 5 of the proposed structures.", "known_errors": ["Against 9 binding energies of H, O and small molecules on Ru, Rh and Ir, derived from measurements, the mean absolute error was 0.33 eV (29% of the mean size) in rev-vdW-DF2, 0.49 (43%) in r²SCAN+rVV10, 0.33 (29%) in optB88-vdW and 0.29 (25%) in RPBE. In rev-vdW-DF2, all of them were too strong. RPBE's error is mostly that of NH₃ and two alkanes, which it binds too weakly or not at all. In rev-vdW-DF2, 7 differences between them of over 0.2 eV (0.61 on average) were 25% off, and 100% had the right sign. So rev-vdW-DF2 missed our pass mark (0.2 eV and 25%, with differences under 50% off and 85% right in sign). Trends between faces are barely tested. No measured case had a halogen, a precursor or a large ligand, or was on Mo or a compound.", "A random 75 early fragments were searched again, about three times as hard and from another seed. In rev-vdW-DF2 that found a state over 0.1 eV lower (3% of a mean formation energy) in 6 of them, by at most 0.8 eV. The larger ones among them had had about 50 to 65 starts on PET-MAD, where later ones have 112."], "first_starts_that_became_something_else_on_PET-MAD": {"cyclo[C(O)CHO]*": 1}, "formation_energy_eV": {"reaction": "2 CH4(g) + 2 H2O(g) → CHC(O)O* + 5.5 H2(g)", "rev-vdW-DF2": 1.73, "r²SCAN+rVV10": 1.82, "optB88-vdW": 1.73, "RPBE": 3.28, "range": "1.55 eV, 72% of their mean size (0.09 eV without RPBE)", "signs": "agree"}, "in_rev-vdW-DF2": {"bonded": "C to 3 Ru; C to 1 Ru; O to 2 Ru; O to 1 Ru", "bonds_to_the_slab_Å": {"C1–Ru(s)": [2.05, 2.21, 2.49], "C3–Ru(s)": [2.53], "O4–Ru(s)": [2.12, 2.19], "O5–Ru(s)": [2.04]}, "own_bonds_Å": {"C1–H2": 1.11, "C1–C3": 1.44, "C3–O4": 1.35, "C3–O5": 1.31}, "bader_charge_e": -1.2, "bader_charges_e": {"C1": -0.36, "H2": 0.04, "C3": 1.21, "O4": -1.04, "O5": -1.06}, "work_function_eV": {"clean": 4.87, "with_it": 4.98}, "d_band_centre_of_the_bonded_atoms_when_clean_eV": -1.46, "largest_move_of_a_slab_atom_Å": 0.12, "wavenumbers_cm-1": "132 222 277 318 343 393 579 610 623 724 869 1087 1174 1274 2817", "poses_and_their_eV_above_it_on_the_structures_mesh": [["C to 3 Ru; C to 1 Ru; O to 2 Ru; O to 1 Ru", 0.0], ["C to 2 Ru; O to 1 Ru; O to 2 Ru", 0.08], ["C to 3 Ru; H to 1 Ru; C to 2 Ru; O to 1 Ru (×2)", 0.08], ["C to 2 Ru; O to 1 Ru (×2)", 0.15], ["C to 2 Ru; O to 2 Ru", 0.43]], "structure_Å": "C1 0.00 0.00 0.54; H2 -0.11 -0.90 1.19; C3 1.16 0.77 0.90; O4 1.18 2.10 0.66; O5 2.18 0.27 1.55; Ru(s) 0.97 -0.25 -1.43; Ru(s) -1.09 -1.83 -0.75; Ru(s) -1.41 0.83 -0.70; Ru(s) 3.36 0.02 -0.09; Ru(s) 0.67 2.48 -1.44; Ru(s) 3.03 2.73 -0.15"}, "run_times": ["a search for a fragment's poses with the learned potential PET-MAD (85 atoms): 463 s on 16 vCPUs (Intel Xeon).", "relaxations with a learned potential, and not DFT (85 atoms): 25 s on one shared H100.", "rev-vdW-DF2 relaxation of a slab, 6 runs (80 to 85 atoms): 45 to 246 s each on 16 vCPUs (AMD EPYC, Intel Xeon).", "rev-vdW-DF2 single point on a slab, with a search for lower electronic states, 4 runs (80 to 85 atoms): 29 to 487 s each on 16 vCPUs (AMD EPYC).", "r²SCAN+rVV10 single point on a slab, with a search for lower electronic states, 2 runs (80 to 85 atoms): 156 to 570 s each on 16 vCPUs (AMD EPYC, Intel Xeon).", "optB88-vdW single point on a slab, with a search for lower electronic states, 2 runs (80 to 85 atoms): 54 to 56 s each on 16 vCPUs (AMD EPYC).", "RPBE single point on a slab, with a search for lower electronic states, 2 runs (80 to 85 atoms): 37 to 89 s each on 16 vCPUs (AMD EPYC, Intel Xeon).", "rev-vdW-DF2 force constants of an adsorbate by finite differences in the DFT code (85 atoms): 596 s on 16 vCPUs (AMD EPYC)."]}